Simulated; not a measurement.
{"step": "Ge• + HF → Ge–F + H", "site": "a dangling bond on Ge, backed by three Si", "place": "0.5 Å into the Si₀.₇₅Ge₀.₂₅ from interface 2, relaxed Si₀.₇₅Ge₀.₂₅(001) under SiO₂", "stack": "SiO₂ on relaxed Si₀.₇₅Ge₀.₂₅(001)", "series": ["a molecule that passivates one dangling bond and frees an H atom (at H109, a dangling bond on Ge, backed by three Si) in a stack of SiO₂ on relaxed Si₀.₇₅Ge₀.₂₅(001), by the molecule", "the step X• + HF → X–F + H (X is the site's own atom), at the dangling bonds in a stack of SiO₂ on relaxed Si₀.₇₅Ge₀.₂₅(001)", "X• + HF → X–F + H (X is the site's own atom), at the dangling bond that H109 leaves in a stack of SiO₂ on relaxed Si₀.₇₅Ge₀.₂₅(001), and in stacks of the same bonding, by the channel's share of Ge"], "model": "The clean cell has 212 atoms and is 11.0 × 11.0 Å in the plane. It repeats 18 Å of Si₀.₇₅Ge₀.₂₅ and 12 Å of amorphous SiO₂, with no vacuum. In the plane the Si₀.₇₅Ge₀.₂₅ has r²SCAN's lattice constant (a = 5.495 Å). The alloy is ordered, but its atoms that bond to the film's anions are all Si, and those that bear H are Ge. Its band edges are those of a 16-atom cell of another order, which in r²SCAN lay within 0.06 eV (about 10% of the gap) of the mean of six random 64-atom ones. The film is one small, fully bonded network of about 2.3 g/cm³, which stands in for the glass. The channel's atoms with one, two and three bonds to O number 5, 2 and 1 at interface 1, and 4, 3 and 2 at interface 2. The cell has the bonds of a model of SiO₂ on relaxed Si₀.₅Ge₀.₅(001). That is one of 48 networks that were annealed by switching bonds under a model of springs, with four H atoms on chosen sorts of site. The learned potential PET-MAD relaxed the lowest, and r²SCAN chose among eight for a low energy, a clean gap, a small field in the channel and a usual density. The cell was aged until 47 anneals and pushes with PET-MAD proposed nothing that r²SCAN put 0.01 eV lower. r²SCAN then relaxed its atoms and its period. A real interface has many local structures, and this is only one. The alloy's order has two planes of pure Si and two of half Ge in turn, which a trend with depth will follow.", "method": "Plane-wave PAW DFT in our DFT code, with waves that fade out about a cutoff of 510 eV and end at 561, the one k-point (¼, ¼, ¼) and 0.01 eV of Gaussian smearing. A model of springs sketched routes for this step, with its possible partners and the sides from which they meet. A learned potential followed those, and proposed 4 routes. The meta-GGA r²SCAN took a single point at each one's top, and relaxed the ends of each, with all atoms free in a fixed lattice. It ran a climbing-image nudged elastic band of five inner images on 2 of them, and the one with about the lowest top is given, with a preference for the named bonds and for low ends. The screened hybrid HSE06 then relaxed that route's ends and band again. The values in the double range-separated hybrid HISS and the long-range corrected hybrid LC-ωPBE are single points on HSE06's structures. The values in r²SCAN+rVV10 and the GGA RPBE are single points on r²SCAN's structures. The periodic images of each stage's fitted dipole are removed by this study's own model of layered dielectrics. Every functional's start, top and end were solved with a search for lower electronic states. This is one step at one site of one model, and another mechanism can be lower. The energies have no vibrations, tunnelling or temperature.", "known_errors": "Against 10 measured activation energies of H₂'s reaction with dangling bonds and of the H's loss, with zero-point terms, HSE06 was 0.35 eV off on average (16% of their size). That missed our marks, but beat predicting no change between like cases. The others' mean misses were: HISS 0.36 eV (17%), r²SCAN 0.39 eV (18%). At the Si and Ge of a channel, its barriers counted from H₂ in the gas were on average 0.33 eV too low (21%), and its energies to free an H atom 0.48 eV too high (18%). Some of the measured barriers count from H₂ dissolved in the oxide, which could move that first error by 0.1 eV (6%) either way. Those are all in Si, SiGe, SiC or SiO₂, and no other material's, passivant's or step's energy was checked. In 162 cases drawn at random, a wider search from another seed found a top over 0.1 eV lower in r²SCAN for 11, by up to 1.05 eV (65% of its barrier). In 124 cases, VASP's r²SCAN barrier on the same structures differed by 0.01 eV on average (0.9%). A site alone was relaxed once from the clean stack's structure, with no search for lower forms. ", "notes": ["In HSE06 and r²SCAN the H that is given off ends bonded to Si15, and not as a free atom.", "In r²SCAN another route's end, with the products placed otherwise, lies 0.06 eV under this one's, so the barrier from there is that much higher."], "conventions": "The reaction energy is the end's less the start's. Each is this route's own local minimum, with the reactants or the products side by side, and their lowest form can lie well under it. Atoms keep their numbers in the clean stack, but for added ones and the site's own H, which follow those, and z runs across the layers. Each near atom is given in one periodic image, so a bond may cross the cell's edge. An IAO charge is an atom's charge in our DFT code's intrinsic atomic orbitals.", "bonds_in_HSE06": {"broken": ["Si15–Si20", "F213–H214"], "formed": ["Ge3–F213", "Si15–H214"]}, "barrier_eV": {"HSE06": 1.32, "HISS": 1.46, "LC-ωPBE": 1.45, "r²SCAN": 1.26, "r²SCAN+rVV10": 1.26, "RPBE": 1.18}, "reverse_barrier_eV": {"HSE06": 1.26, "HISS": 1.47, "LC-ωPBE": 1.56, "r²SCAN": 1.28, "r²SCAN+rVV10": 1.26, "RPBE": 1.13}, "reaction_energy_eV": {"HSE06": 0.06, "HISS": -0.01, "LC-ωPBE": -0.11, "r²SCAN": -0.02, "r²SCAN+rVV10": 0.0, "RPBE": 0.05}, "eV over the neutral dangling bond alone and HF in the gas": {"start": {"HSE06": 0.02, "HISS": 0.0, "LC-ωPBE": 0.01, "r²SCAN": -0.17, "r²SCAN+rVV10": -0.32, "RPBE": 0.32}, "top": {"HSE06": 1.34, "HISS": 1.46, "LC-ωPBE": 1.47, "r²SCAN": 1.09, "r²SCAN+rVV10": 0.94, "RPBE": 1.49}, "end": {"HSE06": 0.08, "HISS": -0.01, "LC-ωPBE": -0.09, "r²SCAN": -0.18, "r²SCAN+rVV10": -0.32, "RPBE": 0.37}}, "eV over the neutral passivated site alone and a free H atom": {"start": {"HSE06": -1.19, "HISS": -1.12, "LC-ωPBE": -1.04, "r²SCAN": -1.26, "r²SCAN+rVV10": -1.33, "RPBE": -1.13}, "top": {"HSE06": 0.13, "HISS": 0.34, "LC-ωPBE": 0.41, "r²SCAN": 0.0, "r²SCAN+rVV10": -0.08, "RPBE": 0.04}, "end": {"HSE06": -1.13, "HISS": -1.13, "LC-ωPBE": -1.15, "r²SCAN": -1.28, "r²SCAN+rVV10": -1.33, "RPBE": -1.08}}, "reaction_energy_between_the_separated_parts_eV": {"HSE06": 1.21, "HISS": 1.11, "LC-ωPBE": 1.05, "r²SCAN": 1.1, "r²SCAN+rVV10": 1.01, "RPBE": 1.45}, "agreement_of_the_functionals": {"spread_of_the_barrier": "0.28 eV, or 21% of HSE06's barrier", "all_give_the_reaction_energy_one_sign": false}, "paths": {"HSE06": {"distance_along_it_angstrom": [0.0, 0.32, 1.52, 2.29, 3.15, 3.95, 4.67], "uncorrected_energy_eV": [0.0, 0.01, 0.42, 0.97, 1.32, 0.28, 0.06], "lengths_angstrom": {"Ge3–F213": [2.72, 2.67, 2.41, 2.27, 1.96, 1.76, 1.76], "Si15–Si20": [2.44, 2.44, 2.45, 2.46, 2.48, 2.8, 2.98], "Si15–H214": [2.62, 2.67, 2.64, 2.52, 2.01, 1.52, 1.51], "F213–H214": [0.95, 0.95, 0.95, 0.94, 1.09, 2.01, 2.46]}}, "r²SCAN": {"distance_along_it_angstrom": [0.0, 0.76, 1.57, 2.25, 3.12, 4.0, 4.71], "uncorrected_energy_eV": [0.0, 0.09, 0.42, 0.87, 1.26, 0.18, -0.02], "lengths_angstrom": {"Ge3–F213": [2.76, 2.61, 2.43, 2.33, 1.99, 1.77, 1.76], "Si15–Si20": [2.44, 2.44, 2.45, 2.47, 2.47, 2.79, 2.96], "Si15–H214": [2.63, 2.69, 2.64, 2.55, 2.08, 1.52, 1.51], "F213–H214": [0.96, 0.96, 0.96, 0.94, 1.07, 2.06, 2.45]}}}, "hydrogen's_vibrations_in_r²SCAN": {"moving_atoms_with_all_others_held": ["H214"], "harmonic_modes_per_cm": {"start": [702, 893, 3200], "top": [587, 858, 1308], "end": [581, 772, 1978]}, "note": "The top's unstable mode needs atoms that are held here, so it isn't among these, and the top's zero-point term keeps a mode too many.", "zero_point_energy_to_add_eV": {"barrier": {"H": -0.127, "D": -0.09}, "reverse_barrier": {"H": -0.036, "D": -0.025}, "reaction_energy": {"H": -0.091, "D": -0.064}}}, "rates": {"about": "Estimates as (kT/h) exp(−barrier/kT), with any zero-point term above, and with no entropy or tunnelling. They are for atoms that already lie as at that end, so the supply of a reactant isn't in them. A barrier under 0.15 eV has none, nor has a path with no top between its ends, or an end that is held or that lies over a dip. The isotope ratio is from the harmonic partition functions of the modes above. An error of 0.1 eV is a factor of 18 at 125 °C, and of 6 at 400 °C.", "forward at 125 °C": {"log10_per_second": {"HSE06": -2.2, "HISS": -4.0, "LC-ωPBE": -3.8, "r²SCAN": -1.4, "r²SCAN+rVV10": -1.4, "RPBE": -0.4}, "spread_in_decades": 3.6, "rate_over_that_with_D_for_every_moving_H": 2.8}, "forward at 400 °C": {"log10_per_second": {"HSE06": 4.2, "HISS": 3.2, "LC-ωPBE": 3.2, "r²SCAN": 4.7, "r²SCAN+rVV10": 4.7, "RPBE": 5.3}, "spread_in_decades": 2.1, "rate_over_that_with_D_for_every_moving_H": 1.7}, "reverse at 125 °C": {"log10_per_second": {"HSE06": -2.6, "HISS": -5.2, "LC-ωPBE": -6.4, "r²SCAN": -2.8, "r²SCAN+rVV10": -2.6, "RPBE": -0.9}, "spread_in_decades": 5.5, "rate_over_that_with_D_for_every_moving_H": 1.3}, "reverse at 400 °C": {"log10_per_second": {"HSE06": 4.0, "HISS": 2.4, "LC-ωPBE": 1.7, "r²SCAN": 3.8, "r²SCAN+rVV10": 4.0, "RPBE": 5.0}, "spread_in_decades": 3.3, "rate_over_that_with_D_for_every_moving_H": 1.2}}, "electrons_in_HSE06": {"gap of Si₀.₇₅Ge₀.₂₅, eV": 1.01, "start": {"iao_charges": {"F213": -0.5, "H214": 0.44, "Ge3": -0.05}, "hirshfeld_spins": {"Ge3": 0.55}, "localised orbitals over the valence edge of Si₀.₇₅Ge₀.₂₅": [{"eV": -0.5, "spin": "up", "filling": 1.0, "largest_shares": {"Ge3": 0.28, "Si11": 0.05, "Si12": 0.05}}, {"eV": 1.0, "spin": "down", "filling": 0.0, "largest_shares": {"Ge3": 0.29, "Si11": 0.06, "Si12": 0.06}}]}, "top": {"iao_charges": {"F213": -0.41, "H214": 0.29, "Ge3": 0.29}, "hirshfeld_spins": {"Si15": 0.2, "Si20": 0.13, "H214": 0.12, "Ge31": 0.09}, "localised orbitals over the valence edge of Si₀.₇₅Ge₀.₂₅": [{"eV": 0.19, "spin": "up", "filling": 1.0, "largest_shares": {"H214": 0.17, "Si20": 0.13, "Si15": 0.12, "Ge31": 0.1}}]}, "end": {"iao_charges": {"F213": -0.54, "H214": -0.12, "Ge3": 0.45}, "hirshfeld_spins": {"Si20": 0.39, "Si15": 0.11, "Ge31": 0.07}, "localised orbitals over the valence edge of Si₀.₇₅Ge₀.₂₅": [{"eV": 0.86, "spin": "down", "filling": 0.0, "largest_shares": {"Si20": 0.29, "H214": 0.09, "Si15": 0.07, "Ge31": 0.06}}]}}, "ends_in_HSE06": {"start": [{"atom": "F213", "bonds_angstrom": {"H214": 0.95}}, {"atom": "H214", "bonds_angstrom": {"F213": 0.95}}, {"atom": "Ge3", "bonds_angstrom": {"Si108": 2.339, "Si12": 2.393, "Si11": 2.409}, "bond_angles_degrees": [98.8, 110.7, 111.5]}], "end": [{"atom": "F213", "bonds_angstrom": {"Ge3": 1.757}}, {"atom": "H214", "bonds_angstrom": {"Si15": 1.507}}, {"atom": "Ge3", "bonds_angstrom": {"F213": 1.757, "Si108": 2.322, "Si12": 2.401, "Si11": 2.435}, "bond_angles_degrees": [99.7, 105.6, 110.4, 110.7, 114.7, 115.6]}]}, "near_atoms_in_HSE06_angstrom": {"start": {"H214": [0.67, -0.18, -1.43], "F213": [0.12, -0.76, -1.94], "Si15": [2.02, -0.06, 0.81], "O111": [1.51, 0.81, -0.53], "Ge3": [-2.07, -0.94, -0.34], "Si20": [0.44, -1.17, 2.3], "O110": [-0.24, 2.64, -0.53], "Si12": [-0.89, -2.57, 0.95], "Si4": [1.22, 2.31, -1.16], "Si10": [-1.04, 3.11, 0.87], "Si7": [2.81, -2.03, -0.2], "Si19": [-2.23, 1.55, 2.3], "Si2": [0.92, -3.55, -0.25], "Si28": [-0.91, 0.18, 3.7], "Si11": [-3.68, 0.22, 1.02], "O191": [1.2, 2.14, -2.8], "Si23": [3.18, 1.4, 2.34], "O177": [-0.94, 1.35, -3.98], "O200": [-3.22, 1.09, -2.72], "O168": [0.61, -3.98, -1.82], "O194": [1.08, -2.4, -3.85], "Si108": [-3.54, -1.94, -1.86], "Si118": [0.64, 1.53, -4.22], "O210": [1.38, 0.12, -4.58], "O163": [-4.13, -3.02, -0.82], "O211": [-3.18, -2.78, -3.21], "O172": [-4.75, -0.93, -2.28]}, "top, those over 0.1 Å from the start": {"H214": [0.0, 0.0, 0.0], "F213": [-0.79, 0.0, -0.76], "Si15": [1.91, 0.03, 0.65], "O111": [1.96, 0.96, -0.76], "Ge3": [-2.23, -1.19, -0.2], "O110": [-0.07, 2.61, -0.51], "Si12": [-0.85, -2.67, 1.06], "Si4": [1.37, 2.38, -1.26], "Si10": [-0.94, 3.09, 0.82], "O191": [1.24, 2.29, -2.9], "O194": [1.04, -2.29, -3.73]}, "end, those over 0.1 Å from the start": {"H214": [0.56, 0.29, 0.95], "F213": [-0.85, -0.01, -1.04], "Si15": [2.0, 0.17, 0.54], "O111": [2.09, 1.01, -0.88], "Ge3": [-2.08, -1.06, -0.35], "Si20": [0.39, -1.38, 2.51], "O110": [-0.01, 2.59, -0.5], "Si4": [1.39, 2.4, -1.32], "Si10": [-0.91, 3.07, 0.81], "Si7": [2.75, -1.96, -0.18], "O191": [1.22, 2.33, -2.95], "O194": [1.0, -2.29, -3.74]}}, "other_routes_in_r²SCAN": ["Its top lies 0.01 eV over the given one's."], "run_times": ["r²SCAN relaxation in our DFT code (212 atoms): 55 s on 16 vCPUs (AMD EPYC).", "r²SCAN single point with a search for lower states in our DFT code, 6 runs (211 to 213 atoms): 92 to 444 s each on 16 vCPUs (AMD EPYC, Intel Xeon).", "sketches of the reaction's routes from a model of springs: 5 s on 2 vCPUs (AMD EPYC).", "searches for saddles and their ends with a learned potential, and not DFT (213 atoms): 61 s on one shared H100.", "r²SCAN single point in our DFT code, 4 runs (213 atoms): 70 to 282 s each on 16 vCPUs (AMD EPYC, Intel Xeon, Intel Xeon 6975P-C).", "r²SCAN relaxation of a reaction's end in our DFT code, 10 runs (211 to 213 atoms): 61 to 492 s each on 16 vCPUs (AMD EPYC, Intel Xeon, Intel Xeon 6975P-C).", "r²SCAN elastic band in our DFT code, 2 runs (213 atoms): 2,086 to 2,090 s each on 16 vCPUs (AMD EPYC).", "HSE06 relaxation in our DFT code (212 atoms): 258 s on 16 vCPUs (AMD EPYC).", "HSE06 single point with a search for lower states in our DFT code (212 atoms): 30 s on one H200.", "HSE06 relaxation of a reaction's end in our DFT code (213 atoms): 509 s on 16 vCPUs (Intel Xeon).", "HSE06 relaxation of a reaction's end in our DFT code, 3 runs (211 to 213 atoms): 17 to 20 s each on one H100.", "HSE06 elastic band in our DFT code (213 atoms): 6,706 s on 32 vCPUs (Intel Xeon).", "HSE06 single point with a search for lower states in our DFT code, 4 runs (212 to 213 atoms): 35 to 73 s each on one H100.", "HSE06 single point with a search for lower states in our DFT code (211 atoms): 1,503 s on 32 vCPUs (AMD EPYC 9755).", "HISS single point with a search for lower states in our DFT code, 4 runs (212 to 213 atoms): 52 to 96 s each on one H100.", "HISS single point with a search for lower states in our DFT code (212 atoms): 56 s on one H200.", "HISS single point with a search for lower states in our DFT code (211 atoms): 640 s on 32 vCPUs (AMD EPYC).", "RPBE single point with a search for lower states in our DFT code, 6 runs (211 to 213 atoms): 70 to 198 s each on 16 vCPUs (AMD EPYC, AMD EPYC 9755, Intel Xeon 6975P-C).", "r²SCAN+rVV10 single point with a search for lower states in our DFT code, 6 runs (211 to 213 atoms): 111 to 511 s each on 16 vCPUs (AMD EPYC, AMD EPYC 9755, Intel Xeon).", "LC-ωPBE single point with a search for lower states in our DFT code, 6 runs (211 to 213 atoms): 63 to 169 s each on one H100.", "r²SCAN displacements of hydrogen in our DFT code, 3 runs (213 atoms): 408 to 721 s each on 16 vCPUs (Intel Xeon)."]}